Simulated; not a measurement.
{"formula": "C8H6N4OS", "space_group": "P-1", "property": "effective masses", "method": {"name": "r²SCAN+rVV10 without spin–orbit coupling or phonons, as the bare bands' conductivity masses, averaged over each edge's carriers at 300 K", "program": "The DFT code and BoltzTraP2 26.3.1"}, "notes": ["A carrier's mass is the harmonic mean over directions.", "The distance to the next band is the least at one k-point, among the states within 0.1 eV of the edge.", "A density-of-states mass gives the effective density of states at 300 K, and can lie under the conductivity mass where a band isn't parabolic.", "Coordinates of k are in the reciprocal axes of the conventional cell.", "The remaining notes are on the crystal's structure and ground state.", "In a crystal of molecules, the gap in r²SCAN+rVV10 was typically 35 to 45% narrower than by G₀W₀ in our tests."], "structure": {"cell": {"a": 5.837, "b": 7.216, "c": 10.643, "alpha": 79.56, "beta": 87.18, "gamma": 73.17}, "sites": [["C", "2i", 0.0556, 0.0412, 0.3377], ["C", "2i", 0.1003, 0.0749, 0.65], ["C", "2i", 0.1612, 0.266, 0.9946], ["C", "2i", 0.258, 0.6932, 0.6526], ["C", "2i", 0.3639, 0.3529, 0.8189], ["C", "2i", 0.3685, 0.2222, 0.0667], ["C", "2i", 0.4263, 0.6924, 0.1107], ["C", "2i", 0.4164, 0.807, 0.6362], ["H", "2i", -0.0048, 0.2469, 0.0381], ["H", "2i", 0.0312, 0.2315, 0.649], ["H", "2i", 0.2475, 0.9753, 0.3325], ["H", "2i", 0.2611, 0.6746, 0.1558], ["H", "2i", 0.3677, 0.1694, 0.1685], ["H", "2i", 0.3933, 0.2579, 0.3769], ["O", "2i", 0.3687, 0.6036, 0.3829], ["N", "2i", 0.0241, 0.7651, 0.6653], ["N", "2i", 0.1586, 0.3325, 0.869], ["N", "2i", 0.3358, 0.9996, 0.6377], ["N", "2i", 0.4253, 0.7573, 0.9849], ["S", "2i", 0.3713, 0.4329, 0.647]], "relaxed_in": "r²SCAN+rVV10", "starting_structure": "a measured one from the Crystallography Open Database"}, "values": {"electron_mass_mₑ": 4.6, "electron_masses_by_direction_mₑ": {"at 11° from b": 2.8, "at 25° from a": 4.8, "at 10° from [1−11]": 12}, "electron_density_of_states_mass_mₑ": 3.9, "effective_density_of_conduction_states_at_300_K_per_cm3": 1.9e+20, "conduction_bottom_at": "zone-boundary point k = (0.5, 0, −0.5)", "distance_to_the_next_conduction_band_eV": 0.18, "hole_mass_mₑ": 7.2, "hole_masses_by_direction_mₑ": {"at 21° from [110]": 3.5, "at 8° from [1−10]": 11, "at 6° from c": 23}, "hole_density_of_states_mass_mₑ": 8.4, "effective_density_of_valence_states_at_300_K_per_cm3": 6.1e+20, "valence_top_at": "zone-boundary point k = (0, 0.5, 0.5)", "distance_to_the_next_valence_band_eV": 0.01}, "ground_state": {"method": "r²SCAN+rVV10", "program": "dft", "energy_above_hull_meV_per_atom": 350, "magnetic_order": "none"}, "notes_on_the_results": {"notes": ["The remaining notes are on the crystal's structure and ground state.", "Its volume ends 6% smaller than in the measured structure from which it began. The calculation leaves out thermal and zero-point expansion."], "on_the_method": {"known_error": "We have no test on crystals of molecules or on bands as narrow as its electrons' and holes', whose masses depend strongly on the functional, and whose real carriers often hop as small polarons."}}, "run_times": {"this_property": ["r²SCAN+rVV10 single point with band energies, 6 runs (40 atoms, 24 k-points): from 5 s (bands at 1 k-point) to 35 s (bands at 320 k-points) on 16 vCPUs (AMD EPYC), summing to 1.9 min.", "BoltzTraP2, band interpolation and Boltzmann transport (40 atoms, 7 bands, 364 irreducible k-points): 7 s on 4 vCPUs (AMD EPYC).", "Together these used 31 vCPU-minutes."]}}